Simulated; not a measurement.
{"formula": "La4Ir3Ga", "space_group": "Pmm2", "property": "electric field gradients and quadrupole couplings", "method": {"name": "r²SCAN", "program": "dft", "known_error": "These runs use's own PAW data, which differ from the ground state's."}, "notes": ["The gradients are for atoms at rest. Vzz is the tensor's principal value of largest size. A coupling is the size of eQVzz/h, for the isotope's tabulated quadrupole moment Q (Stone, IAEA, INDC(NDS)-0833, 2021). A site's number counts its element's sites in the structure's order.", "Spin–orbit coupling is left out, which can move the gradients at and beside Ir. In our tests it moved some heavy elements' by next to nothing, and Bi's in Bi₂Se₃ by over half."], "caution": "Some of these results are doubtful; see the notes after them.", "structure": {"cell": {"a": 4.057, "b": 4.44, "c": 11.074}, "sites": [["La", "1a", 0, 0, 0], ["La", "1b", 0, 0.5, 0.2957], ["La", "1c", 0.5, 0, 0.5083], ["La", "1d", 0.5, 0.5, 0.7706], ["Ir", "1a", 0, 0, 0.7357], ["Ir", "1b", 0, 0.5, 0.5525], ["Ir", "1c", 0.5, 0, 0.203], ["Ga", "1d", 0.5, 0.5, 0.0823]], "relaxed_in": "r²SCAN", "starting_structure": "a calculated one from the Alexandria database"}, "values": {"sites": {"La1": {"Vzz_1e21_V_per_m2": -0.56, "asymmetry": 0.48, "isotope": "139La", "quadrupole_coupling_size_MHz": 2.81, "highest_NQR_line_MHz": 0.588}, "La2": {"Vzz_1e21_V_per_m2": -4.26, "asymmetry": 0.29, "isotope": "139La", "quadrupole_coupling_size_MHz": 21.2, "highest_NQR_line_MHz": 4.51}, "La3": {"Vzz_1e21_V_per_m2": -4.8, "asymmetry": 0.65, "isotope": "139La", "quadrupole_coupling_size_MHz": 23.9, "highest_NQR_line_MHz": 4.9}, "La4": {"Vzz_1e21_V_per_m2": 5.83, "asymmetry": 0.78, "isotope": "139La", "quadrupole_coupling_size_MHz": 29.0, "highest_NQR_line_MHz": 5.82}, "Ir1": {"Vzz_1e21_V_per_m2": 10.6, "asymmetry": 0.66, "Vzz_axis": "along a", "isotope": "191Ir", "quadrupole_coupling_size_MHz": 209, "highest_NQR_line_MHz": 112}, "Ir2": {"Vzz_1e21_V_per_m2": -11.9, "asymmetry": 0.86, "Vzz_axis": "along b", "isotope": "191Ir", "quadrupole_coupling_size_MHz": 235, "highest_NQR_line_MHz": 131}, "Ir3": {"Vzz_1e21_V_per_m2": 29.2, "asymmetry": 0.93, "Vzz_axis": "along a", "isotope": "191Ir", "quadrupole_coupling_size_MHz": 575, "highest_NQR_line_MHz": 327}, "Ga": {"Vzz_1e21_V_per_m2": 8.48, "asymmetry": 0.19, "isotope": "69Ga", "quadrupole_coupling_size_MHz": 35.1, "highest_NQR_line_MHz": 17.6}}}, "ground_state": {"method": "r²SCAN", "program": "dft", "energy_above_hull_meV_per_atom": 47, "magnetic_order": "none"}, "notes_on_the_results": {"notes": ["By Löwdin's projections in the DFT code, Ir1's d orbitals hold 8.16 electrons, and dxy + dx²−y² − (dxz + dyz)/2 − dz² is −0.05, with z along the axis of Vzz; Ir2's d orbitals hold 8.15 electrons, and dxy + dx²−y² − (dxz + dyz)/2 − dz² is −0.01, with z along the axis of Vzz; Ir3's d orbitals hold 8.11 electrons, and dxy + dx²−y² − (dxz + dyz)/2 − dz² is −0.10, with z along the axis of Vzz. These counts move charge from anions to cations, so they compare only between sites with like neighbours, and to about 0.03 electron. A positive imbalance makes Vzz more positive, but uneven p orbitals, which aren't counted, often outweigh it.", "The gradient at Ir1, Ir2 and Ir3 is less sure than the known error says.", "At La1, La2, La3, La4 and Ga, a coarser mesh of k-points may change the gradient by up to a quarter, or by 0.04 × 10²¹ V/m² where it is small.", "Where the asymmetry is near 1, Vzz's sign and axis say little."]}, "run_times": {"this_property": ["r²SCAN single point with electric field gradients (8 atoms, 1,980 k-points): 59 s on 16 vCPUs (Intel Xeon).", "r²SCAN single point with electric field gradients on a coarser k-mesh as a check (8 atoms, 880 k-points): 82 s on 4 vCPUs (Intel Xeon).", "r²SCAN single point (8 atoms, 432 k-points): 51 s on 4 vCPUs (AMD EPYC).", "Together these used 25 vCPU-minutes."]}}